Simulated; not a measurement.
{"material": "an amorphous solid of 5.0% Ga, 10.0% Ge, 85.0% Se by atoms", "nominal_atomic_percent": {"Ga": 5.0, "Ge": 10.0, "Se": 85.0}, "how_its_cells_were_made": "A learned potential (a NEP) cooled 6 melts of about 100 atoms (starting temperature 1200 K) at 0.7 K/ps, under 0.3 GPa, and another, PET-MAD, annealed them. VASP, in r²SCAN+rVV10 without spin, then relaxed each glass's atoms and volume at 0 K. The melts were cooled under a load, which was chosen to bring six trial glasses near their measured densities. So fast a quench leaves more disorder than a real glass has, and the composition may really crystallise or unmix.", "cell": "Number 5 of 6. One cell's values scatter about the glass's.", "atoms_in_the_cell": {"Ga": 4, "Ge": 10, "Se": 84}, "structure": {"method": "A learned potential's quench, last relaxed in r²SCAN+rVV10 by our DFT code.", "cubic_cell_side_angstrom": 14.425, "positions_angstrom": {"Ga": [[3.23, 12.53, 11.97], [3.67, 12.21, 1.14], [3.57, 8.08, 3.94], [5.27, 7.86, 10.81]], "Ge": [[7.66, 9.79, 9.09], [9.2, 12.4, 7.47], [2.81, 0.02, 3.9], [3.89, 5.44, 11.85], [14.39, 10.88, 2.14], [0.16, 11.56, 10.92], [4.83, 8.85, 7.07], [9.09, 4.9, 1.44], [9.54, 11.36, 1.33], [6.08, 6.83, 1.84]], "Se": [[5.57, 8.85, 2.87], [12.15, 13.96, 6.47], [2.35, 6.71, 2.4], [0.68, 14.14, 2.77], [13.98, 8.66, 2.93], [5.32, 2.21, 2.52], [1.98, 1.55, 0.24], [5.66, 1.33, 7.43], [6.86, 12.37, 6.94], [14.4, 0.8, 10.73], [10.49, 12.64, 5.48], [12.37, 8.96, 4.6], [4.58, 13.11, 3.14], [12.78, 8.2, 10.87], [2.44, 10.11, 4.61], [6.98, 6.9, 14.03], [14.15, 12.36, 3.97], [7.61, 12.78, 1.45], [9.01, 10.16, 3.32], [7.44, 8.77, 11.18], [3.27, 2.37, 3.63], [5.53, 12.19, 12.51], [0.8, 2.62, 7.93], [10.38, 8.28, 3.56], [12.59, 7.42, 13.07], [12.36, 2.98, 5.16], [8.39, 3.29, 8.25], [8.1, 3.08, 0.21], [13.96, 10.47, 7.62], [1.24, 8.91, 7.19], [4.95, 3.38, 6.95], [6.26, 11.73, 9.14], [11.35, 4.48, 2.02], [9.33, 14.35, 8.83], [5.21, 2.16, 11.57], [13.01, 11.56, 0.31], [11.19, 13.8, 10.14], [4.75, 3.68, 13.27], [11.23, 5.61, 7.8], [2.97, 1.61, 10.84], [6.9, 2.7, 4.23], [3.88, 9.4, 9.34], [9.88, 10.47, 8.67], [9.3, 6.83, 0.09], [2.07, 10.4, 1.22], [0.59, 1.14, 6.14], [7.14, 8.45, 7.22], [8.86, 11.8, 12.39], [1.6, 4.92, 11.39], [0.7, 12.21, 8.67], [3.26, 13.89, 9.96], [10.19, 13.72, 12.27], [8.88, 0.09, 2.44], [7.03, 4.77, 7.19], [9.64, 1.33, 0.57], [11.44, 2.36, 3.04], [5.11, 5.66, 9.88], [0.36, 7.39, 13.87], [4.16, 5.35, 1.81], [13.21, 6.83, 7.57], [8.22, 3.51, 10.6], [4.06, 7.55, 12.9], [2.38, 13.97, 6.18], [11.13, 1.67, 6.65], [1.89, 10.57, 12.16], [3.39, 14.09, 13.92], [3.95, 6.93, 6.07], [14.14, 13.49, 12.28], [11.55, 4.48, 9.86], [14.14, 1.46, 0.12], [11.42, 12.89, 1.45], [4.37, 10.8, 5.74], [12.47, 10.51, 11.06], [7.7, 5.72, 3.2], [9.79, 10.1, 13.75], [0.97, 5.14, 13.65], [11.34, 2.64, 12.53], [1.92, 8.03, 9.3], [9.69, 5.33, 10.96], [13.55, 2.56, 12.36], [0.05, 5.67, 5.94], [5.35, 10.81, 0.03], [1.76, 4.62, 7.12], [7.09, 0.77, 5.45]]}}, "density": {"method": "The volume that VASP's r²SCAN+rVV10 gave after the learned potential's quench.", "known_error": "It was about 4% under the measured density in 32 chalcogenide glasses and films.", "g_per_cm3": 4.23}, "thermal_conductivity": {"method": "Calculated by the harmonic theory of Allen and Feldman, in r²SCAN+rVV10 without spin, by our plane-wave PAW DFT code. That relaxed the cell's atoms again at its volume, to 0.003 eV/Å, and found its force constants by perturbation theory, at 420 eV and Γ. They were interpolated to 4×4×4 wavevectors. The long-ranged forces of the Born charges are left out in this cell, where the filled and empty levels at that k-point, which may be a defect's, lie within 0.5 eV, and the levels there are smeared by 0.05 eV. A mode's diffusivity sums its couplings to the others by the heat flux, and we gave that sum's delta function a Gaussian's standard deviation of 0.37 meV, which is four spacings of the lower half of the modes. The modes have Bose–Einstein statistics, and the structure is frozen at every temperature. Anharmonicity, the long free paths of sound waves, any electrons' heat and a film's interfaces are left out.", "known_error": "It usually reads low, and it failed its check on changes. For about 35 chalcogenide glasses and films at room temperature, it gave a median of about 0.75 of the measured value, and 0.6 to 1.15 for eight in ten. Most bulk selenides read about 0.7, as did Ge₂Sb₂Te₅, the best-measured film, while one laboratory's films and two Te-rich glasses mostly read high. It followed the changes among bulk Ge–Ga–Se glasses, but among like tellurides it did worse than assuming none. Other temperatures are unchecked, and many such glasses soften or crystallise below 600 K.", "at_300_k_w_per_m_k": 0.128, "along_x_y_and_z_at_300_k_w_per_m_k": [0.126, 0.137, 0.12], "by_temperature_w_per_m_k": {"100 K": 0.118, "150 K": 0.124, "200 K": 0.126, "250 K": 0.127, "300 K": 0.128, "400 K": 0.129, "500 K": 0.129, "600 K": 0.129}}, "run_times": ["r²SCAN+rVV10 relaxation, perturbation theory and Allen–Feldman sums in our DFT code (98 atoms): 3,352 s on 16 vCPUs (AMD EPYC)."]}